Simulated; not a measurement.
{"formula": "BaSi4O9", "space_group": "P-6c2", "property": "point defect", "of": {"defect": "Yb on Ba's site"}, "method": {"name": "r²SCAN supercell at one k-point, searched from several starting structures in PBEsol, corrected for its size, and set against HSE06's band edges", "program": "VASP 6.6.1, with our DFT code for the band edges and the permittivity, and pydefect 0.10.1 for the correction", "known_error": "Levels of a 4f shell weren't checked against measurement, but in r²SCAN Eu's lay 1.1 and 2.9 eV nearer the valence band, in two crystals, than an empirical model of spectra puts them; formation energies were 0.5 eV off for Schottky and Frenkel pairs, nearly all in halides, and a like calculation of neutral oxygen vacancies was 0.8 eV off."}, "notes": ["Charges from +2 to −2 were calculated, in a supercell of 84 atoms whose images lie 11.3 Å apart. There, at one mean-value k-point, away from Γ, VASP relaxed 17 defect structures with PBEsol, and then, with r²SCAN, the best at each charge that the defect held. A relaxation stops, often at its first step in the second functional, once it is predicted to gain under 4 meV more in the first or 8 meV in the second, and that gain is counted. One that runs out of steps may have up to 50 meV left. The size correction (after Kumagai and Oba) uses a static permittivity of 7.6 to 8.3 by axis.", "An electron that might trap itself beside it wasn't sought. Places off the site weren't searched at a charge of 0, and so small an ion may lie lower at one. Only the nearest neighbours are listed, so longer bonds may be left out.", "The remaining notes are on the crystal's structure and ground state.", "The gap in r²SCAN is typically 20 to 30% too narrow, by our tests."], "caution": "Some of these results are doubtful; see the notes after them.", "values": {"stable_charges": null, "transition_levels": null, "formation_energy_with_fermi_level_at_valence_band_top_eV": null, "formation_energy_with_fermi_level_in_mid_gap_eV": null}, "structure": {"cell": {"a": 6.511, "c": 9.376}, "sites": [["Ba", "2a", 0, 0, 0], ["Si", "2c", "1/3", "2/3", 0], ["Si", "6k", 0.4544, 0.0328, 0.25], ["O", "6k", 0.4024, 0.2567, 0.25], ["O", "12l", 0.1102, 0.4395, 0.107]], "relaxed_in": "r²SCAN", "starting_structure": "a calculated one from the Materials Project"}, "ground_state": {"method": "r²SCAN", "program": "our DFT code", "energy_above_hull_meV_per_atom": 9, "magnetic_order": "none"}, "notes_on_the_results": {"notes": ["The band edges are HSE06's, by our DFT code, 6.2 eV apart. Aligned by the mean electrostatic potential, HSE06's valence-band top lies 0.87 eV below r²SCAN's, and its conduction-band bottom 0.32 eV above r²SCAN's, whose gap is 5.00 eV with the supercell's settings. Unless it is said below, a deep level stays put while those edges move, so its depth changes by that edge's shift.", "The defect's levels aren't settled, since at a charge of +2 and +1 a run didn't finish or didn't settle.", "The study goes on without counting those runs of the defect, so none of the numbers below is settled. That leaves no calculated state at a charge of +2, though one there may be stable. It may lie far lower, so any formation energy below may be far too high, and any charge beyond those that were calculated is a guess. As the Fermi level rises through the gap, the defect's charge goes from +1 to 0. (+1/0) lies 5.16 eV above the valence-band top and 1.03 eV below the conduction-band bottom: its hole traps itself on a single Yb (one with 6 O neighbours). That comes from the closed shell's own orbital, counted from the band edge, which avoids the self-interaction that spreads such a carrier. This level moves with that edge, so HSE06's shift is no part of its depth.", "At a charge of 0, it has 12 O at 2.58 to 3.42 Å, where Ba had 12 O at 2.77 to 3.28 Å. At a charge of +1 the defect has the trapped hole. 100% of its orbital is on one Yb. The Yb's 6 bonds to O, of 2.59 Å, shorten by between 0.03 and 0.10 Å.", "Formation energy, not settled: −1.01 eV with the Fermi level in mid-gap (−4.11 eV at the valence-band top and 1.05 eV at the conduction-band bottom), under the conditions of growth that favour the defect most, with chemical potentials, counted from the elements at 0 K, of −2.46 eV for Yb and −2.74 eV for Ba, in equilibrium with elemental Si, solid SiO₂ from the Materials Project and solid Yb₃SiO₆ (structure by analogy). Where the energy is below zero, the defect would form until it had moved the Fermi level. These energies put the crystal 9 meV per atom above its competing phases of other formulas, which is within the functional's error, so it is taken as level with them, which narrows the chemical potentials' range or fixes them.", "At a charge of +1 the defect can capture an electron from the conduction-band bottom, which frees 1.03 eV. Its luminescence isn't settled, since its levels aren't, so these numbers are only for information. The atoms then move, by 1.5 amu^½ Å in mass-weighted distance, and give 0.66 eV to phonons, so the emission peaks at 0.37 eV. Of that relaxation, 0.44 eV is the correction for the cell's size, mostly for the ions' polarisation beyond it. The motion and its forces are only those within the cell. By the forces that set off that motion, the phonons' mean energy is 79 meV, and so the Huang–Rhys factor is 8.3. That makes the band 0.54 eV wide at half its height in the cold, and 0.56 eV at 300 K. The two states' parabolas cross 0.05 eV up, which is the classical barrier to capture without light. Any error in HSE06's gap passes into these energies.", "At a charge of +2 and +1 at least one starting structure didn't settle, or rearranged the whole cell, and is left out. Where Yb has a partly filled d or f shell, its levels are less sure, since r²SCAN misplaces such a shell. Spin–orbit coupling is left out, though it is strong in the f shell of Yb."]}, "run_times": {"this_property": ["Our DFT code, r²SCAN single point (28 atoms, 48 k-points): 16 s on 4 vCPUs (Intel Xeon 6975P-C).", "Our DFT code, HSE06 single point with band energies (28 atoms, 18 k-points, bands at 2 k-points): 70 s on 16 vCPUs (AMD EPYC).", "Our DFT code, r²SCAN single point with band energies (28 atoms, 75 k-points, bands at 4 k-points): 17 s on 4 vCPUs (AMD EPYC).", "Our DFT code, r²SCAN DFPT Γ-point phonons, permittivity and Born charges with their ground state (28 atoms, 48 k-points, further k-points of its own for the field's response): 5 s on one H100 GPU.", "pydefect, finite-size charge corrections, 15 runs: 2 to 3 s each on 4 vCPUs, summing to 34 s.", "Its runs, timed or not, include those on the perfect crystal, and any on an element, but not those behind its hull of competing phases."]}}